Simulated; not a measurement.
{"formula": "Sr6In5", "space_group": "Immm", "property": "plasma frequency and Fermi velocity", "method": {"name": "r²SCAN", "program": "The DFT code and BoltzTraP2 26.3.1", "known_error": "In our tests on 28 metals, its plasma frequencies missed the measured ones by 13% in the median and were mostly too high, most of all in the magnets Fe and FeSn, at 1.7 and 2.6 times the measured."}, "notes": ["BoltzTraP2 interpolated the bands from 1734 irreducible k-points. The sums over the Fermi surface are at 300 K, without spin–orbit coupling. The plasma frequency is Drude's, unscreened. All electrons are taken to have one mean free path λ, which isn't calculated. Correlations that make electrons heavier are left out.", "These are the figures of the magnetic order that is given, and can change much with that order."], "caution": "The crystal's structure or ground state is in some doubt; see the notes after the results.", "values": {"plasma_frequency_eV": 1.92, "rms_fermi_velocity_1e5_m_per_s": 3.25, "resistivity_times_mean_free_path_1e-16_ohm_m2": 51.1, "lowest_plasma_frequency_eV": 1.85, "highest_plasma_frequency_eV": 1.97, "resistivity_times_mean_free_path_along_best_axis_1e-16_ohm_m2": 50.6, "resistivity_times_mean_free_path_along_worst_axis_1e-16_ohm_m2": 51.8, "spin_polarisation_of_current_percent": -53}, "structure": {"cell": {"a": 5.706, "b": 8.185, "c": 17.133}, "sites": [["Sr", "4g", 0, 0.2493, 0], ["Sr", "8l", 0, 0.2489, 0.3367], ["In", "2b", 0, 0.5, 0.5], ["In", "4i", 0, 0, 0.1712], ["In", "4j", 0.5, 0, 0.3283]], "relaxed_in": "r²SCAN", "starting_structure": "a calculated one from the Alexandria database"}, "ground_state": {"method": "r²SCAN", "program": "dft", "energy_above_hull_meV_per_atom": 39, "magnetic_order": "ferrimagnetic"}, "notes_on_the_results": {"notes": ["The plasma frequency is 1.97 eV along a, 1.92 along c and 1.85 along b, with a root mean square of 1.92.", "The resistivity times λ is 50.6 × 10⁻¹⁶ Ω m² along b, 50.9 along a and 51.8 along c, with a harmonic mean of 51.1.", "The mean plasma frequency is 0.93 eV for the majority spin and 1.68 eV for the minority spin, which add in squares. In these sums the two spins have 0.08 and 0.40 states per eV and atom, with root-mean-square velocities of 3.83 and 3.12 × 10⁵ m/s. With one relaxation time, the current's spin polarisation is 53%, in favour of the minority spin.", "The remaining notes are on the crystal's structure and ground state.", "DFT often gives a metal weak moments that the real one lacks, so this one's may not be real."]}, "run_times": {"this_property": ["r²SCAN single point with band energies, 10 runs (11 atoms, 240 k-points, spin-polarised): from 33 s (bands at 42 k-points) to 98 s (bands at 320 k-points) on 16 vCPUs, summing to 11 min.", "BoltzTraP2, band interpolation and Boltzmann transport, 5 runs (11 atoms, 13 bands): from 3 s (42 irreducible k-points) to 19 s (1,734 irreducible k-points) on 4 vCPUs (AMD EPYC), summing to 40 s.", "Together these used 3.0 vCPU-hours."]}}